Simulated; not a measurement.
{"material": "amorphous Ta₀.₈Si₀.₂O₂.₄ on 4H-SiC", "family": "amorphous insulators on GaN and silicon carbide", "design": {"channel": "4H-SiC", "host": "Ta", "guest": "Si", "share": 0.2, "nitrogen": 0}, "what": "one periodic stack of amorphous Ta₀.₈Si₀.₂O₂.₄ and 4H-SiC(0001), with two interfaces", "formula": "Ta24C120H24O84Si126", "method": "Quenched from the melt with the learned potential PET-MAD, and partly relaxed in r²SCAN with the channel's inner planes held. The barriers use this stack's line-up, HSE06 edges for the channel, and dielectric-dependent PBE0 edges for the vibrating glass. The channel is two mirrored halves, whose backs are capped with hydrogen and face each other across a gap.", "check_against_measurements": {"summary": "Barriers for holes were compared with 18 photoemission values from three groups, mostly of simple oxides on GaN. A change of insulator within one group's values was 0.63 eV off, against 1.03 eV for predicting no change, but among the metal oxides alone it was hardly better than predicting no change. Barriers for electrons failed the same check (1.6 eV off, no better than no change), and oxynitrides, the interface's own dipole and the other properties are unchecked.", "properties": {"barrier for holes": {"bar": "missed, with an error in a change of 0.63 eV, where 0.5 was allowed and predicting no change gives 1.03", "least_change_taken_as_resolved": "0.65 eV"}}, "failed": {"barrier for electrons": "an error in a change of 1.63 eV, against a bar of 0.50 and 1.60 for predicting no change"}}, "known_limit": "Against 12 measured cases on GaN and SiC, ten of this method's conduction edges were within about 0.8 eV, as often high as low. MgO's was about 3 eV too low, and that of an oxide of Al and Ti 1.5 eV too high. So a change in the barrier for electrons between insulators was no better than predicting none.", "caveats": ["By our own rule, a cell is partly crystallised if its cations' strongest Bragg peak is over half a perfect crystal's. Glassy ones have 0.15 to 0.4 of it, and some lie between.", "The hybrid's gaps of these glasses can miss those of real films by about 2 eV either way. Silica's is 9.9 eV against a measured 8.9 (Afanas'ev and Stesmans, 2000), and MgO's barriers on GaN are 2.3 eV for holes and 0.1 for electrons, against a measured 1.2 and 2.8 (Supardan and colleagues, 2019)."], "quench_ps": 13.8, "partly_crystallised": false, "strongest_bragg_peak_of_the_cations": 0.232, "barriers_ev": {"electrons": 0.955, "holes": 1.961}, "r2scan_gap_at_one_k_point_ev": 2.882, "largest_force_left_ev_angstrom": 0.469, "structure_from_learned_potential": {"lattice_angstrom": [[9.228, 5.328, 0.0], [-9.228, 5.328, 0.0], [0.0, 0.0, 47.699]], "sites_fractional": [["Si", 0.996, 0.4965, 0.5753], ["Si", 0.1626, 0.836, 0.5752], ["Si", 0.9976, 0.0024, 0.5722], ["Si", 0.1646, 0.3323, 0.5747], ["Si", 0.3344, 0.6612, 0.5764], ["Si", 0.3317, 0.1662, 0.571], ["Si", 0.4951, 0.4952, 0.5736], ["Si", 0.6665, 0.8371, 0.5743], ["Si", 0.4926, 0.9967, 0.5757], ["Si", 0.6619, 0.3396, 0.574], ["Si", 0.8369, 0.6729, 0.5768], ["Si", 0.8315, 0.169, 0.5745], ["C", 0.1665, 0.6666, 0.5641], ["C", 0.33, 0.9969, 0.5607], ["C", 0.1642, 0.1674, 0.5604], ["C", 0.3309, 0.498, 0.5609], ["C", 0.4966, 0.8318, 0.5623], ["C", 0.4978, 0.3343, 0.5589], ["C", 0.6654, 0.6666, 0.5632], ["C", 0.8312, 0.0031, 0.5606], ["C", 0.6622, 0.1675, 0.563], ["C", 0.8332, 0.5038, 0.5623], ["C", 0.9982, 0.8352, 0.5607], ["C", 0.9982, 0.3328, 0.5613], ["Si", 0.1668, 0.6666, 0.5228], ["Si", 0.3328, 0.9988, 0.5215], ["Si", 0.1661, 0.1671, 0.5212], ["Si", 0.3328, 0.4997, 0.5217], ["Si", 0.4989, 0.8327, 0.5222], ["Si", 0.5, 0.3339, 0.5206], ["Si", 0.6667, 0.6665, 0.5225], ["Si", 0.8329, 0.0007, 0.5213], ["Si", 0.6656, 0.1666, 0.5224], ["Si", 0.8335, 0.5011, 0.5223], ["Si", 0.9996, 0.8332, 0.5216], ["Si", 0.9997, 0.3332, 0.5218], ["C", 0.1667, 0.5, 0.5086], ["C", 0.3333, 0.8333, 0.5086], ["C", 0.1667, 1.0, 0.5086], ["C", 0.3333, 0.3333, 0.5086], ["C", 0.5, 0.6667, 0.5086], ["C", 0.5, 0.1667, 0.5086], ["C", 0.6667, 0.5, 0.5086], ["C", 0.8333, 0.8333, 0.5086], ["C", 0.6667, 1.0, 0.5086], ["C", 0.8333, 0.3333, 0.5086], ["C", 0.0, 0.6667, 0.5086], ["C", 0.0, 0.1667, 0.5086], ["Si", 0.1667, 0.5, 0.4689], ["Si", 0.3333, 0.8333, 0.4689], ["Si", 0.1667, 1.0, 0.4689], ["Si", 0.3333, 0.3333, 0.4689], ["Si", 0.5, 0.6667, 0.4689], ["Si", 0.5, 0.1667, 0.4689], ["Si", 0.6667, 0.5, 0.4689], ["Si", 0.8333, 0.8333, 0.4689], ["Si", 0.6667, 1.0, 0.4689], ["Si", 0.8333, 0.3333, 0.4689], ["Si", 0.0, 0.6667, 0.4689], ["Si", 0.0, 0.1667, 0.4689], ["C", 0.1667, 0.6667, 0.4557], ["C", 0.3333, 0.0, 0.4557], ["C", 0.1667, 0.1667, 0.4557], ["C", 0.3333, 0.5, 0.4557], ["C", 0.5, 0.8333, 0.4557], ["C", 0.5, 0.3333, 0.4557], ["C", 0.6667, 0.6667, 0.4557], ["C", 0.8333, 0.0, 0.4557], ["C", 0.6667, 0.1667, 0.4557], ["C", 0.8333, 0.5, 0.4557], ["C", 0.0, 0.8333, 0.4557], ["C", 0.0, 0.3333, 0.4557], ["Si", 0.1667, 0.6667, 0.4161], ["Si", 0.3333, 0.0, 0.4161], ["Si", 0.1667, 0.1667, 0.4161], ["Si", 0.3333, 0.5, 0.4161], ["Si", 0.5, 0.8333, 0.4161], ["Si", 0.5, 0.3333, 0.4161], ["Si", 0.6667, 0.6667, 0.4161], ["Si", 0.8333, 0.0, 0.4161], ["Si", 0.6667, 0.1667, 0.4161], ["Si", 0.8333, 0.5, 0.4161], ["Si", 0.0, 0.8333, 0.4161], ["Si", 0.0, 0.3333, 0.4161], ["C", 1.0, 0.5, 0.4031], ["C", 0.1667, 0.8333, 0.4031], ["C", 0.0, 0.0, 0.4031], ["C", 0.1667, 0.3333, 0.4031], ["C", 0.3333, 0.6667, 0.4031], ["C", 0.3333, 0.1667, 0.4031], ["C", 0.5, 0.5, 0.4031], ["C", 0.6667, 0.8333, 0.4031], ["C", 0.5, 1.0, 0.4031], ["C", 0.6667, 0.3333, 0.4031], ["C", 0.8333, 0.6667, 0.4031], ["C", 0.8333, 0.1667, 0.4031], ["Si", 1.0, 0.5, 0.3634], ["Si", 0.1667, 0.8333, 0.3634], ["Si", 0.0, 0.0, 0.3634], ["Si", 0.1667, 0.3333, 0.3634], ["Si", 0.3333, 0.6667, 0.3634], ["Si", 0.3333, 0.1667, 0.3634], ["Si", 0.5, 0.5, 0.3634], ["Si", 0.6667, 0.8333, 0.3634], ["Si", 0.5, 1.0, 0.3634], ["Si", 0.6667, 0.3333, 0.3634], ["Si", 0.8333, 0.6667, 0.3634], ["Si", 0.8333, 0.1667, 0.3634], ["C", 0.1667, 0.6667, 0.3502], ["C", 0.3333, 0.0, 0.3502], ["C", 0.1667, 0.1667, 0.3502], ["C", 0.3333, 0.5, 0.3502], ["C", 0.5, 0.8333, 0.3502], ["C", 0.5, 0.3333, 0.3502], ["C", 0.6667, 0.6667, 0.3502], ["C", 0.8333, 0.0, 0.3502], ["C", 0.6667, 0.1667, 0.3502], ["C", 0.8333, 0.5, 0.3502], ["C", 0.0, 0.8333, 0.3502], ["C", 0.0, 0.3333, 0.3502], ["H", 0.1667, 0.6667, 0.3277], ["H", 0.3333, 0.0, 0.3277], ["H", 0.1667, 0.1667, 0.3277], ["H", 0.3333, 0.5, 0.3277], ["H", 0.5, 0.8333, 0.3277], ["H", 0.5, 0.3333, 0.3277], ["H", 0.6667, 0.6667, 0.3277], ["H", 0.8333, 0.0, 0.3277], ["H", 0.6667, 0.1667, 0.3277], ["H", 0.8333, 0.5, 0.3277], ["H", 0.0, 0.8333, 0.3277], ["H", 0.0, 0.3333, 0.3277], ["Si", 0.9993, 0.5015, 0.0002], ["Si", 0.1636, 0.8335, 0.0001], ["Si", 0.9967, 0.003, 0.9993], ["Si", 0.1694, 0.3353, 0.9995], ["Si", 0.3349, 0.674, 0.9994], ["Si", 0.331, 0.1708, 0.9982], ["Si", 0.5055, 0.5044, 0.0012], ["Si", 0.6656, 0.8321, 0.0008], ["Si", 0.5002, 0.0003, 0.9995], ["Si", 0.6649, 0.328, 0.9986], ["Si", 0.8326, 0.6664, 0.0012], ["Si", 0.8288, 0.1624, 0.9987], ["C", 0.1662, 0.6679, 0.0134], ["C", 0.3321, 0.0018, 0.0115], ["C", 0.165, 0.1671, 0.0129], ["C", 0.3355, 0.5048, 0.0123], ["C", 0.5006, 0.8355, 0.0135], ["C", 0.5004, 0.3331, 0.0124], ["C", 0.6694, 0.6693, 0.0144], ["C", 0.8314, 0.0001, 0.0134], ["C", 0.6656, 0.1652, 0.0131], ["C", 0.8302, 0.4971, 0.0131], ["C", 0.9989, 0.8361, 0.0131], ["C", 0.9985, 0.3326, 0.0114], ["Si", 0.1668, 0.6669, 0.0528], ["Si", 0.333, 0.0005, 0.0521], ["Si", 0.1663, 0.1665, 0.0524], ["Si", 0.3336, 0.5011, 0.0524], ["Si", 0.5001, 0.8339, 0.0528], ["Si", 0.5001, 0.3329, 0.0523], ["Si", 0.6674, 0.6673, 0.0534], ["Si", 0.8331, 0.0002, 0.0527], ["Si", 0.6666, 0.1664, 0.0526], ["Si", 0.8323, 0.4989, 0.0527], ["Si", 0.9999, 0.8343, 0.0528], ["Si", 0.9994, 0.3329, 0.0521], ["C", 0.1667, 0.5, 0.0659], ["C", 0.3333, 0.8333, 0.0659], ["C", 0.1667, 1.0, 0.0659], ["C", 0.3333, 0.3333, 0.0659], ["C", 0.5, 0.6667, 0.0659], ["C", 0.5, 0.1667, 0.0659], ["C", 0.6667, 0.5, 0.0659], ["C", 0.8333, 0.8333, 0.0659], ["C", 0.6667, 1.0, 0.0659], ["C", 0.8333, 0.3333, 0.0659], ["C", 0.0, 0.6667, 0.0659], ["C", 0.0, 0.1667, 0.0659], ["Si", 0.1667, 0.5, 0.1056], ["Si", 0.3333, 0.8333, 0.1056], ["Si", 0.1667, 1.0, 0.1056], ["Si", 0.3333, 0.3333, 0.1056], ["Si", 0.5, 0.6667, 0.1056], ["Si", 0.5, 0.1667, 0.1056], ["Si", 0.6667, 0.5, 0.1056], ["Si", 0.8333, 0.8333, 0.1056], ["Si", 0.6667, 1.0, 0.1056], ["Si", 0.8333, 0.3333, 0.1056], ["Si", 0.0, 0.6667, 0.1056], ["Si", 0.0, 0.1667, 0.1056], ["C", 0.1667, 0.6667, 0.1188], ["C", 0.3333, 0.0, 0.1188], ["C", 0.1667, 0.1667, 0.1188], ["C", 0.3333, 0.5, 0.1188], ["C", 0.5, 0.8333, 0.1188], ["C", 0.5, 0.3333, 0.1188], ["C", 0.6667, 0.6667, 0.1188], ["C", 0.8333, 0.0, 0.1188], ["C", 0.6667, 0.1667, 0.1188], ["C", 0.8333, 0.5, 0.1188], ["C", 0.0, 0.8333, 0.1188], ["C", 0.0, 0.3333, 0.1188], ["Si", 0.1667, 0.6667, 0.1584], ["Si", 0.3333, 0.0, 0.1584], ["Si", 0.1667, 0.1667, 0.1584], ["Si", 0.3333, 0.5, 0.1584], ["Si", 0.5, 0.8333, 0.1584], ["Si", 0.5, 0.3333, 0.1584], ["Si", 0.6667, 0.6667, 0.1584], ["Si", 0.8333, 0.0, 0.1584], ["Si", 0.6667, 0.1667, 0.1584], ["Si", 0.8333, 0.5, 0.1584], ["Si", 0.0, 0.8333, 0.1584], ["Si", 0.0, 0.3333, 0.1584], ["C", 1.0, 0.5, 0.1714], ["C", 0.1667, 0.8333, 0.1714], ["C", 0.0, 0.0, 0.1714], ["C", 0.1667, 0.3333, 0.1714], ["C", 0.3333, 0.6667, 0.1714], ["C", 0.3333, 0.1667, 0.1714], ["C", 0.5, 0.5, 0.1714], ["C", 0.6667, 0.8333, 0.1714], ["C", 0.5, 1.0, 0.1714], ["C", 0.6667, 0.3333, 0.1714], ["C", 0.8333, 0.6667, 0.1714], ["C", 0.8333, 0.1667, 0.1714], ["Si", 1.0, 0.5, 0.2111], ["Si", 0.1667, 0.8333, 0.2111], ["Si", 0.0, 0.0, 0.2111], ["Si", 0.1667, 0.3333, 0.2111], ["Si", 0.3333, 0.6667, 0.2111], ["Si", 0.3333, 0.1667, 0.2111], ["Si", 0.5, 0.5, 0.2111], ["Si", 0.6667, 0.8333, 0.2111], ["Si", 0.5, 1.0, 0.2111], ["Si", 0.6667, 0.3333, 0.2111], ["Si", 0.8333, 0.6667, 0.2111], ["Si", 0.8333, 0.1667, 0.2111], ["C", 0.1667, 0.6667, 0.2244], ["C", 0.3333, 0.0, 0.2244], ["C", 0.1667, 0.1667, 0.2244], ["C", 0.3333, 0.5, 0.2244], ["C", 0.5, 0.8333, 0.2244], ["C", 0.5, 0.3333, 0.2244], ["C", 0.6667, 0.6667, 0.2244], ["C", 0.8333, 0.0, 0.2244], ["C", 0.6667, 0.1667, 0.2244], ["C", 0.8333, 0.5, 0.2244], ["C", 0.0, 0.8333, 0.2244], ["C", 0.0, 0.3333, 0.2244], ["H", 0.1667, 0.6667, 0.2468], ["H", 0.3333, 0.0, 0.2468], ["H", 0.1667, 0.1667, 0.2468], ["H", 0.3333, 0.5, 0.2468], ["H", 0.5, 0.8333, 0.2468], ["H", 0.5, 0.3333, 0.2468], ["H", 0.6667, 0.6667, 0.2468], ["H", 0.8333, 0.0, 0.2468], ["H", 0.6667, 0.1667, 0.2468], ["H", 0.8333, 0.5, 0.2468], ["H", 0.0, 0.8333, 0.2468], ["H", 0.0, 0.3333, 0.2468], ["O", 0.3823, 0.3173, 0.6491], ["O", 0.9852, 0.6614, 0.921], ["Ta", 0.3247, 0.4832, 0.6361], ["O", 0.9233, 0.3585, 0.8033], ["Ta", 0.2663, 0.2814, 0.9347], ["O", 0.028, 0.4469, 0.7379], ["O", 0.6047, 0.1082, 0.8023], ["Si", 0.2017, 0.5656, 0.739], ["O", 0.6383, 0.3579, 0.6073], ["O", 0.0655, 0.0439, 0.8107], ["O", 0.8349, 0.2653, 0.9145], ["O", 0.3659, 0.9638, 0.6665], ["O", 0.1337, 0.3115, 0.9133], ["O", 0.241, 0.2641, 0.7575], ["Ta", 0.5162, 0.9627, 0.8286], ["O", 0.2743, 0.5542, 0.7681], ["O", 0.8924, 0.5838, 0.871], ["O", 0.3146, 0.2929, 0.6999], ["O", 0.271, 0.1424, 0.9085], ["Si", 0.6433, 0.7207, 0.8192], ["Ta", 0.9651, 0.5912, 0.7337], ["O", 0.6051, 0.2707, 0.9059], ["O", 0.9777, 0.979, 0.7521], ["O", 0.8093, 0.1386, 0.9645], ["Ta", 0.7302, 0.3201, 0.806], ["O", 0.9104, 0.0619, 0.9037], ["Ta", 0.4237, 0.8337, 0.9333], ["O", 0.4233, 0.4402, 0.9221], ["O", 0.6269, 0.0051, 0.6533], ["Ta", 0.7862, 0.9983, 0.6379], ["O", 0.2575, 0.738, 0.9111], ["O", 0.1378, 0.812, 0.9658], ["O", 0.6985, 0.422, 0.7818], ["O", 0.2972, 0.5533, 0.7139], ["Ta", 0.3446, 0.1357, 0.6778], ["O", 0.9979, 0.5248, 0.9661], ["Ta", 0.076, 0.6422, 0.8881], ["O", 0.2387, 0.0329, 0.7104], ["O", 0.8871, 0.2399, 0.8534], ["Ta", 0.6834, 0.5042, 0.8684], ["O", 0.4727, 0.4626, 0.6083], ["O", 0.863, 0.7043, 0.6105], ["O", 0.6655, 0.8223, 0.9664], ["Ta", 0.2158, 0.1945, 0.83], ["O", 0.1727, 0.7911, 0.8612], ["Si", 0.4909, 0.0257, 0.643], ["O", 0.6632, 0.302, 0.9643], ["Ta", 0.058, 0.3878, 0.8326], ["O", 0.5081, 0.6017, 0.8015], ["O", 0.1762, 0.7052, 0.7356], ["O", 0.6831, 0.8672, 0.6079], ["Ta", 0.9589, 0.348, 0.6408], ["O", 0.601, 0.8433, 0.8302], ["O", 0.622, 0.5193, 0.6939], ["O", 0.166, 0.336, 0.6089], ["O", 0.5037, 0.0454, 0.8608], ["O", 0.4921, 0.7104, 0.9191], ["O", 0.1324, 0.2708, 0.8565], ["Si", 0.9932, 0.6663, 0.954], ["O", 0.5379, 0.5269, 0.9679], ["O", 0.7042, 0.3793, 0.8406], ["Ta", 0.4306, 0.486, 0.7059], ["O", 0.6681, 0.6429, 0.8466], ["O", 0.3435, 0.1741, 0.6046], ["O", 0.7911, 0.8009, 0.8009], ["O", 0.9327, 0.7075, 0.7594], ["O", 0.9807, 0.4706, 0.6093], ["Ta", 0.8223, 0.9788, 0.9388], ["Ta", 0.6001, 0.6294, 0.9333], ["O", 0.4757, 0.4993, 0.7453], ["O", 0.9926, 0.0084, 0.6073], ["O", 0.7834, 0.8035, 0.924], ["O", 0.329, 0.8562, 0.8153], ["O", 0.5023, 0.0001, 0.965], ["O", 0.8301, 0.3719, 0.6636], ["O", 0.3484, 0.6353, 0.6106], ["Ta", 0.1747, 0.0785, 0.7443], ["O", 0.326, 0.1882, 0.9644], ["Si", 0.1656, 0.7522, 0.828], ["O", 0.149, 0.4565, 0.6542], ["Si", 0.4765, 0.3004, 0.6228], ["O", 0.5383, 0.2375, 0.6945], ["O", 0.1485, 0.8538, 0.6091], ["Ta", 0.3627, 0.4437, 0.7797], ["O", 0.4736, 0.9803, 0.6099], ["O", 0.3448, 0.7064, 0.9656], ["O", 0.8372, 0.1714, 0.6096], ["O", 0.9322, 0.1697, 0.6559], ["Ta", 0.9673, 0.2512, 0.8908], ["Ta", 0.7215, 0.4144, 0.694], ["O", 0.9182, 0.6108, 0.6972], ["O", 0.9785, 0.0087, 0.9648], ["Ta", 0.645, 0.1701, 0.9341], ["O", 0.1427, 0.5911, 0.8268], ["O", 0.8498, 0.8771, 0.6532], ["O", 0.4341, 0.574, 0.6673], ["O", 0.1803, 0.3598, 0.808], ["O", 0.6767, 0.5576, 0.9057], ["O", 0.0452, 0.7708, 0.812], ["O", 0.5099, 0.1895, 0.6436], ["O", 0.284, 0.0975, 0.8528], ["O", 0.4427, 0.0213, 0.9166], ["O", 0.377, 0.304, 0.8064], ["Ta", 0.9799, 0.8637, 0.7858], ["Ta", 0.0138, 0.883, 0.6324], ["O", 0.1563, 0.0187, 0.6558], ["O", 0.4881, 0.3415, 0.8702], ["O", 0.8476, 0.6637, 0.9666], ["O", 0.1856, 0.3382, 0.9659], ["O", 0.0779, 0.4729, 0.877], ["Ta", 0.4175, 0.1503, 0.8856], ["O", 0.6459, 0.9831, 0.9249], ["O", 0.1987, 0.9756, 0.7718], ["O", 0.7723, 0.4029, 0.7297]]}, "structure_after_r2scan": {"lattice_angstrom": [[9.228, 5.328, 0.0], [-9.228, 5.328, 0.0], [0.0, 0.0, 47.699]], "sites_fractional": [["Si", 0.9961, 0.4949, 0.5754], ["Si", 0.1632, 0.8341, 0.575], ["Si", 0.997, 0.0002, 0.5724], ["Si", 0.1638, 0.3309, 0.575], ["Si", 0.3355, 0.6605, 0.5765], ["Si", 0.3316, 0.1642, 0.5715], ["Si", 0.4947, 0.4928, 0.5739], ["Si", 0.6663, 0.835, 0.5742], ["Si", 0.4937, 0.9949, 0.5751], ["Si", 0.6613, 0.3373, 0.5743], ["Si", 0.8361, 0.6694, 0.5766], ["Si", 0.8317, 0.1669, 0.5742], ["C", 0.1668, 0.665, 0.5642], ["C", 0.3305, 0.996, 0.5607], ["C", 0.164, 0.1658, 0.5609], ["C", 0.3307, 0.4964, 0.5612], ["C", 0.497, 0.8301, 0.5621], ["C", 0.4973, 0.3322, 0.5592], ["C", 0.6647, 0.6643, 0.5633], ["C", 0.8314, 0.001, 0.5605], ["C", 0.6627, 0.1663, 0.563], ["C", 0.8328, 0.5011, 0.5624], ["C", 0.998, 0.8335, 0.5607], ["C", 0.9982, 0.3314, 0.5612], ["Si", 0.1671, 0.6664, 0.5228], ["Si", 0.3327, 0.9986, 0.5215], ["Si", 0.166, 0.1668, 0.5214], ["Si", 0.3327, 0.4993, 0.5218], ["Si", 0.4988, 0.8322, 0.5222], ["Si", 0.4998, 0.3336, 0.5208], ["Si", 0.6664, 0.6659, 0.5225], ["Si", 0.833, 0.0004, 0.5213], ["Si", 0.6658, 0.1666, 0.5223], ["Si", 0.8333, 0.5005, 0.5223], ["Si", 0.9995, 0.833, 0.5216], ["Si", 0.9998, 0.3329, 0.5218], ["C", 0.1667, 0.5, 0.5086], ["C", 0.3333, 0.8333, 0.5086], ["C", 0.1667, 1.0, 0.5086], ["C", 0.3333, 0.3333, 0.5086], ["C", 0.5, 0.6667, 0.5086], ["C", 0.5, 0.1667, 0.5086], ["C", 0.6667, 0.5, 0.5086], ["C", 0.8333, 0.8333, 0.5086], ["C", 0.6667, 1.0, 0.5086], ["C", 0.8333, 0.3333, 0.5086], ["C", 0.0, 0.6667, 0.5086], ["C", 0.0, 0.1667, 0.5086], ["Si", 0.1667, 0.5, 0.4689], ["Si", 0.3333, 0.8333, 0.4689], ["Si", 0.1667, 1.0, 0.4689], ["Si", 0.3333, 0.3333, 0.4689], ["Si", 0.5, 0.6667, 0.4689], ["Si", 0.5, 0.1667, 0.4689], ["Si", 0.6667, 0.5, 0.4689], ["Si", 0.8333, 0.8333, 0.4689], ["Si", 0.6667, 1.0, 0.4689], ["Si", 0.8333, 0.3333, 0.4689], ["Si", 0.0, 0.6667, 0.4689], ["Si", 0.0, 0.1667, 0.4689], ["C", 0.1667, 0.6667, 0.4557], ["C", 0.3333, 0.0, 0.4557], ["C", 0.1667, 0.1667, 0.4557], ["C", 0.3333, 0.5, 0.4557], ["C", 0.5, 0.8333, 0.4557], ["C", 0.5, 0.3333, 0.4557], ["C", 0.6667, 0.6667, 0.4557], ["C", 0.8333, 0.0, 0.4557], ["C", 0.6667, 0.1667, 0.4557], ["C", 0.8333, 0.5, 0.4557], ["C", 0.0, 0.8333, 0.4557], ["C", 0.0, 0.3333, 0.4557], ["Si", 0.1667, 0.6667, 0.4161], ["Si", 0.3333, 0.0, 0.4161], ["Si", 0.1667, 0.1667, 0.4161], ["Si", 0.3333, 0.5, 0.4161], ["Si", 0.5, 0.8333, 0.4161], ["Si", 0.5, 0.3333, 0.4161], ["Si", 0.6667, 0.6667, 0.4161], ["Si", 0.8333, 0.0, 0.4161], ["Si", 0.6667, 0.1667, 0.4161], ["Si", 0.8333, 0.5, 0.4161], ["Si", 0.0, 0.8333, 0.4161], ["Si", 0.0, 0.3333, 0.4161], ["C", 1.0, 0.5, 0.4031], ["C", 0.1667, 0.8333, 0.4031], ["C", 0.0, 0.0, 0.4031], ["C", 0.1667, 0.3333, 0.4031], ["C", 0.3333, 0.6667, 0.4031], ["C", 0.3333, 0.1667, 0.4031], ["C", 0.5, 0.5, 0.4031], ["C", 0.6667, 0.8333, 0.4031], ["C", 0.5, 1.0, 0.4031], ["C", 0.6667, 0.3333, 0.4031], ["C", 0.8333, 0.6667, 0.4031], ["C", 0.8333, 0.1667, 0.4031], ["Si", 1.0, 0.5, 0.3634], ["Si", 0.1667, 0.8333, 0.3634], ["Si", 0.0, 0.0, 0.3634], ["Si", 0.1667, 0.3333, 0.3634], ["Si", 0.3333, 0.6667, 0.3634], ["Si", 0.3333, 0.1667, 0.3634], ["Si", 0.5, 0.5, 0.3634], ["Si", 0.6667, 0.8333, 0.3634], ["Si", 0.5, 1.0, 0.3634], ["Si", 0.6667, 0.3333, 0.3634], ["Si", 0.8333, 0.6667, 0.3634], ["Si", 0.8333, 0.1667, 0.3634], ["C", 0.1667, 0.6667, 0.3502], ["C", 0.3333, 0.0, 0.3502], ["C", 0.1667, 0.1667, 0.3502], ["C", 0.3333, 0.5, 0.3502], ["C", 0.5, 0.8333, 0.3502], ["C", 0.5, 0.3333, 0.3502], ["C", 0.6667, 0.6667, 0.3502], ["C", 0.8333, 0.0, 0.3502], ["C", 0.6667, 0.1667, 0.3502], ["C", 0.8333, 0.5, 0.3502], ["C", 0.0, 0.8333, 0.3502], ["C", 0.0, 0.3333, 0.3502], ["H", 0.1667, 0.6667, 0.3277], ["H", 0.3333, 0.0, 0.3277], ["H", 0.1667, 0.1667, 0.3277], ["H", 0.3333, 0.5, 0.3277], ["H", 0.5, 0.8333, 0.3277], ["H", 0.5, 0.3333, 0.3277], ["H", 0.6667, 0.6667, 0.3277], ["H", 0.8333, 0.0, 0.3277], ["H", 0.6667, 0.1667, 0.3277], ["H", 0.8333, 0.5, 0.3277], ["H", 0.0, 0.8333, 0.3277], ["H", 0.0, 0.3333, 0.3277], ["Si", 0.0019, 0.5012, 0.0002], ["Si", 0.1657, 0.8327, 0.0004], ["Si", 1.0, 0.0024, 0.0], ["Si", 0.174, 0.3352, 0.9992], ["Si", 0.3373, 0.673, 0.9998], ["Si", 0.3342, 0.1693, 0.9988], ["Si", 0.5077, 0.5037, 0.001], ["Si", 0.6683, 0.8317, 0.001], ["Si", 0.5028, 0.9995, 0.0001], ["Si", 0.6678, 0.3277, 0.9994], ["Si", 0.8353, 0.6653, 0.0011], ["Si", 0.8316, 0.1621, 0.9993], ["C", 0.1686, 0.6673, 0.0135], ["C", 0.3344, 0.0007, 0.0116], ["C", 0.1679, 0.1667, 0.013], ["C", 0.3382, 0.5046, 0.0124], ["C", 0.503, 0.8347, 0.0137], ["C", 0.5027, 0.333, 0.0125], ["C", 0.6716, 0.6682, 0.0142], ["C", 0.8339, 0.9995, 0.0137], ["C", 0.668, 0.1646, 0.0135], ["C", 0.8329, 0.4969, 0.0132], ["C", 0.0008, 0.8351, 0.0132], ["C", 0.0021, 0.3326, 0.0111], ["Si", 0.1672, 0.6667, 0.0528], ["Si", 0.3333, 0.0001, 0.0522], ["Si", 0.1668, 0.1664, 0.0525], ["Si", 0.3341, 0.5011, 0.0524], ["Si", 0.5006, 0.8336, 0.0529], ["Si", 0.5005, 0.333, 0.0524], ["Si", 0.6679, 0.6671, 0.0533], ["Si", 0.8333, 0.9999, 0.0529], ["Si", 0.6669, 0.1661, 0.0528], ["Si", 0.8326, 0.4989, 0.0527], ["Si", 1.0, 0.8339, 0.0528], ["Si", 0.0002, 0.3329, 0.052], ["C", 0.1667, 0.5, 0.0659], ["C", 0.3333, 0.8333, 0.0659], ["C", 0.1667, 1.0, 0.0659], ["C", 0.3333, 0.3333, 0.0659], ["C", 0.5, 0.6667, 0.0659], ["C", 0.5, 0.1667, 0.0659], ["C", 0.6667, 0.5, 0.0659], ["C", 0.8333, 0.8333, 0.0659], ["C", 0.6667, 1.0, 0.0659], ["C", 0.8333, 0.3333, 0.0659], ["C", 0.0, 0.6667, 0.0659], ["C", 0.0, 0.1667, 0.0659], ["Si", 0.1667, 0.5, 0.1056], ["Si", 0.3333, 0.8333, 0.1056], ["Si", 0.1667, 1.0, 0.1056], ["Si", 0.3333, 0.3333, 0.1056], ["Si", 0.5, 0.6667, 0.1056], ["Si", 0.5, 0.1667, 0.1056], ["Si", 0.6667, 0.5, 0.1056], ["Si", 0.8333, 0.8333, 0.1056], ["Si", 0.6667, 1.0, 0.1056], ["Si", 0.8333, 0.3333, 0.1056], ["Si", 0.0, 0.6667, 0.1056], ["Si", 0.0, 0.1667, 0.1056], ["C", 0.1667, 0.6667, 0.1188], ["C", 0.3333, 0.0, 0.1188], ["C", 0.1667, 0.1667, 0.1188], ["C", 0.3333, 0.5, 0.1188], ["C", 0.5, 0.8333, 0.1188], ["C", 0.5, 0.3333, 0.1188], ["C", 0.6667, 0.6667, 0.1188], ["C", 0.8333, 0.0, 0.1188], ["C", 0.6667, 0.1667, 0.1188], ["C", 0.8333, 0.5, 0.1188], ["C", 0.0, 0.8333, 0.1188], ["C", 0.0, 0.3333, 0.1188], ["Si", 0.1667, 0.6667, 0.1584], ["Si", 0.3333, 0.0, 0.1584], ["Si", 0.1667, 0.1667, 0.1584], ["Si", 0.3333, 0.5, 0.1584], ["Si", 0.5, 0.8333, 0.1584], ["Si", 0.5, 0.3333, 0.1584], ["Si", 0.6667, 0.6667, 0.1584], ["Si", 0.8333, 0.0, 0.1584], ["Si", 0.6667, 0.1667, 0.1584], ["Si", 0.8333, 0.5, 0.1584], ["Si", 0.0, 0.8333, 0.1584], ["Si", 0.0, 0.3333, 0.1584], ["C", 1.0, 0.5, 0.1714], ["C", 0.1667, 0.8333, 0.1714], ["C", 0.0, 0.0, 0.1714], ["C", 0.1667, 0.3333, 0.1714], ["C", 0.3333, 0.6667, 0.1714], ["C", 0.3333, 0.1667, 0.1714], ["C", 0.5, 0.5, 0.1714], ["C", 0.6667, 0.8333, 0.1714], ["C", 0.5, 1.0, 0.1714], ["C", 0.6667, 0.3333, 0.1714], ["C", 0.8333, 0.6667, 0.1714], ["C", 0.8333, 0.1667, 0.1714], ["Si", 1.0, 0.5, 0.2111], ["Si", 0.1667, 0.8333, 0.2111], ["Si", 0.0, 0.0, 0.2111], ["Si", 0.1667, 0.3333, 0.2111], ["Si", 0.3333, 0.6667, 0.2111], ["Si", 0.3333, 0.1667, 0.2111], ["Si", 0.5, 0.5, 0.2111], ["Si", 0.6667, 0.8333, 0.2111], ["Si", 0.5, 1.0, 0.2111], ["Si", 0.6667, 0.3333, 0.2111], ["Si", 0.8333, 0.6667, 0.2111], ["Si", 0.8333, 0.1667, 0.2111], ["C", 0.1667, 0.6667, 0.2244], ["C", 0.3333, 0.0, 0.2244], ["C", 0.1667, 0.1667, 0.2244], ["C", 0.3333, 0.5, 0.2244], ["C", 0.5, 0.8333, 0.2244], ["C", 0.5, 0.3333, 0.2244], ["C", 0.6667, 0.6667, 0.2244], ["C", 0.8333, 0.0, 0.2244], ["C", 0.6667, 0.1667, 0.2244], ["C", 0.8333, 0.5, 0.2244], ["C", 0.0, 0.8333, 0.2244], ["C", 0.0, 0.3333, 0.2244], ["H", 0.1667, 0.6667, 0.2468], ["H", 0.3333, 0.0, 0.2468], ["H", 0.1667, 0.1667, 0.2468], ["H", 0.3333, 0.5, 0.2468], ["H", 0.5, 0.8333, 0.2468], ["H", 0.5, 0.3333, 0.2468], ["H", 0.6667, 0.6667, 0.2468], ["H", 0.8333, 0.0, 0.2468], ["H", 0.6667, 0.1667, 0.2468], ["H", 0.8333, 0.5, 0.2468], ["H", 0.0, 0.8333, 0.2468], ["H", 0.0, 0.3333, 0.2468], ["O", 0.3845, 0.3095, 0.6507], ["O", 0.0003, 0.6654, 0.9204], ["Ta", 0.3296, 0.4841, 0.6363], ["O", 0.9562, 0.3372, 0.8053], ["Ta", 0.2848, 0.2816, 0.9351], ["O", 0.027, 0.4134, 0.7401], ["O", 0.6328, 0.1269, 0.802], ["Si", 0.1973, 0.5396, 0.7406], ["O", 0.6372, 0.3558, 0.6076], ["O", 0.0994, 0.0558, 0.8098], ["O", 0.8481, 0.2631, 0.9161], ["O", 0.3673, 0.9484, 0.6646], ["O", 0.1477, 0.306, 0.9142], ["O", 0.2561, 0.2689, 0.7599], ["Ta", 0.5456, 0.9749, 0.8278], ["O", 0.284, 0.5427, 0.7691], ["O", 0.9073, 0.5635, 0.8716], ["O", 0.3118, 0.2682, 0.7047], ["O", 0.2949, 0.1481, 0.9081], ["Si", 0.6762, 0.7356, 0.8172], ["Ta", 0.9464, 0.5475, 0.7387], ["O", 0.6173, 0.2726, 0.9085], ["O", 0.0016, 0.9941, 0.7506], ["O", 0.8123, 0.1368, 0.9649], ["Ta", 0.7802, 0.3322, 0.802], ["O", 0.918, 0.0573, 0.904], ["Ta", 0.4376, 0.8321, 0.9342], ["O", 0.4412, 0.4374, 0.9204], ["O", 0.6339, 0.0021, 0.6529], ["Ta", 0.7925, 0.993, 0.6374], ["O", 0.2736, 0.7392, 0.9113], ["O", 0.1403, 0.8117, 0.966], ["O", 0.8157, 0.4549, 0.7732], ["O", 0.2948, 0.5303, 0.7153], ["Ta", 0.3451, 0.1143, 0.6774], ["O", 0.0015, 0.5247, 0.966], ["Ta", 0.0955, 0.6428, 0.8885], ["O", 0.2375, 0.0088, 0.7088], ["O", 0.9048, 0.253, 0.8559], ["Ta", 0.7106, 0.5148, 0.866], ["O", 0.4703, 0.4573, 0.6088], ["O", 0.8618, 0.6965, 0.6103], ["O", 0.6696, 0.8228, 0.9665], ["Ta", 0.2427, 0.2023, 0.8293], ["O", 0.1817, 0.7917, 0.8615], ["Si", 0.4964, 0.0183, 0.6419], ["O", 0.6691, 0.3012, 0.9651], ["Ta", 0.0878, 0.392, 0.8363], ["O", 0.5434, 0.6136, 0.7994], ["O", 0.1593, 0.6705, 0.7394], ["O", 0.6821, 0.8615, 0.6079], ["Ta", 0.9699, 0.3416, 0.6394], ["O", 0.6324, 0.8582, 0.8279], ["O", 0.6164, 0.4901, 0.6938], ["O", 0.1619, 0.3357, 0.6096], ["O", 0.5328, 0.0474, 0.8613], ["O", 0.5045, 0.7069, 0.9196], ["O", 0.1399, 0.2584, 0.8577], ["Si", 0.9987, 0.6665, 0.9536], ["O", 0.5393, 0.5227, 0.9674], ["O", 0.7449, 0.4175, 0.8311], ["Ta", 0.4323, 0.468, 0.7059], ["O", 0.6964, 0.6583, 0.8453], ["O", 0.3429, 0.1711, 0.6051], ["O", 0.8251, 0.8145, 0.7998], ["O", 0.9513, 0.7167, 0.7576], ["O", 0.9848, 0.4705, 0.6094], ["Ta", 0.8306, 0.9758, 0.9395], ["Ta", 0.6116, 0.6249, 0.9328], ["O", 0.4931, 0.4964, 0.7445], ["O", 0.9878, 0.0023, 0.6078], ["O", 0.7947, 0.8016, 0.925], ["O", 0.3552, 0.8594, 0.8171], ["O", 0.5094, 0.9986, 0.9653], ["O", 0.837, 0.3592, 0.6623], ["O", 0.3528, 0.6358, 0.6109], ["Ta", 0.1956, 0.094, 0.7409], ["O", 0.334, 0.1831, 0.9647], ["Si", 0.1871, 0.7567, 0.828], ["O", 0.1555, 0.4544, 0.655], ["Si", 0.476, 0.2944, 0.6235], ["O", 0.533, 0.2125, 0.6943], ["O", 0.1493, 0.85, 0.6089], ["Ta", 0.3883, 0.4477, 0.7797], ["O", 0.4768, 0.9746, 0.6091], ["O", 0.3497, 0.7049, 0.9657], ["O", 0.8399, 0.1678, 0.6093], ["O", 0.9436, 0.1633, 0.6546], ["Ta", 0.98, 0.2479, 0.8926], ["Ta", 0.7232, 0.3883, 0.6928], ["O", 0.9038, 0.5793, 0.7021], ["O", 0.9848, 0.0086, 0.9655], ["Ta", 0.6563, 0.1686, 0.9359], ["O", 0.1573, 0.5924, 0.8282], ["O", 0.8489, 0.8677, 0.6534], ["O", 0.4368, 0.5648, 0.6681], ["O", 0.2296, 0.3821, 0.8135], ["O", 0.6914, 0.5668, 0.9024], ["O", 0.0769, 0.7814, 0.8099], ["O", 0.512, 0.1804, 0.6431], ["O", 0.3118, 0.1076, 0.8531], ["O", 0.4567, 0.0191, 0.9164], ["O", 0.4082, 0.3084, 0.8054], ["Ta", 0.01, 0.8711, 0.7821], ["Ta", 0.0112, 0.8732, 0.632], ["O", 0.1552, 0.0076, 0.6551], ["O", 0.5332, 0.3397, 0.8672], ["O", 0.8506, 0.6611, 0.966], ["O", 0.2008, 0.3397, 0.9658], ["O", 0.1079, 0.4764, 0.8789], ["Ta", 0.4408, 0.149, 0.8861], ["O", 0.6559, 0.9806, 0.9252], ["O", 0.2224, 0.9879, 0.7679], ["O", 0.7647, 0.3463, 0.7268]]}, "definitions": "The barrier for holes is the channel's valence edge less the insulator's, and that for electrons is the insulator's conduction edge less the channel's. By our own rule, the glass's valence edge passes over one filled level for every 20 anions, which in oxides usually puts it 0.2 to 0.7 eV under the highest, and with nitrogen can put it further. Its conduction edge passes over up to as many empty levels that are spread over fewer than ten atoms.", "run_times": ["r²SCAN and HSE06 on the channel's crystal (8 atoms): 8 s on 16 vCPUs (Intel Xeon).", "melt, quench and vibrations of the glass with PET-MAD, 6 runs (102 atoms): 1,055 to 2,287 s each on 4 vCPUs (AMD EPYC, Intel Xeon).", "r²SCAN relaxation of the glass in the DFT code, 6 runs (102 atoms): 179 to 364 s each on 16 vCPUs (AMD EPYC, Intel Xeon).", "levels of the glass in the DFT code, once with HSE06 and twice with dielectric-dependent PBE0, 6 runs (102 atoms): 189 to 661 s each on 16 vCPUs (AMD EPYC, Intel Xeon).", "melt and quench of the insulator on the channel with PET-MAD, 10 runs (282 atoms): 726 to 1,433 s each on 16 vCPUs (AMD EPYC, Intel Xeon).", "r²SCAN relaxation of the stack in the DFT code, 10 runs (378 atoms): 248 to 568 s each on 16 vCPUs (AMD EPYC, Intel Xeon)."]}